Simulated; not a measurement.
{"formula": "Cs3Ac2NpS6", "space_group": "C2/m", "property": "core-level shift in X-ray photoemission", "of": {"line": "Ac 4f", "reference": "actinium, in space group 225"}, "method": {"name": "r²SCAN without spin–orbit coupling, with a core electron taken out of one atom in a supercell of 48 atoms, and the valence electrons relaxed (ΔSCF). Our own script subtracts the reference crystal's result", "program": "VASP 6.6.1", "known_error": "We have set no line of Ac against a measurement, and it may miss by more than other elements' did. Our only tests on magnets were ten lines of Fe, Co, Ni, NiO, Co₃Sn₂S₂, CuBi₂O₄ and VN (to which r²SCAN gives moments), of which divalent Cu's lay 1.5 eV below the measured one, and the others from 0.7 below to 0.4 above, while in ionic oxides without moments most lines were about 1 eV too high."}, "notes": ["Counted from the valence band's top, as the known error's measurements of such crystals are too, a shift tells as much of that top as of the atom's charge. Counted from the Fermi level, as most spectra are, the line would lie higher by up to that top's real distance from the conduction band. The top is r²SCAN's, whose error differs between kinds of state, so a small shift between two crystals with unlike tops may be the functional's.", "The f states of Np are treated as ordinary bands, without spin–orbit coupling or a correction for their correlation. If they lie at the valence band's top, the energy, which is counted from there, is less sure than usual.", "A positive shift is a higher binding energy than the reference's. The initial-state part is from the level's depth in the ground state, and the screening part is positive where the hole is screened less well than in the reference. Satellites, vibrations and surfaces are left out.", "The level's depth is from the crystal's own cell, and the screening part from two runs of the supercell with the same settings, with the hole and without. There the hole's atom is a species of its own, and the others may have softer PAW files.", "The reference was calculated at its structure as relaxed in r²SCAN.", "The remaining notes are on the crystal's structure and ground state.", "A partly filled 5f shell has several states in r²SCAN, and a calculation can end in one that is up to 0.1 eV per atom above the lowest, with another gap and another ranking of the magnetic orders.", "The ground state's moments on neptunium are the spins alone, without the orbital moments that spin–orbit coupling brings. The real moments on neptunium, and their order, may be quite different, or they may vanish.", "r²SCAN puts the filled 5f levels of neptunium too high and the empty ones too low, so the real gap may be much wider than r²SCAN's.", "With spin–orbit coupling a gap in r²SCAN+rVV10 is usually too narrow, so it needn't be nearer the real one than the gap without.", "r²SCAN+rVV10 can choose the wrong magnetic order, or give one to a crystal that really has none."], "caution": "Some of these results are doubtful; see the notes after them.", "values": {"binding_energy_shift_eV": null, "counted_from": "the valence band's top", "reference_counted_from": "the Fermi level"}, "structure": {"cell": {"a": 7.564, "b": 13.099, "c": 8.432, "beta": 107.4}, "sites": [["Cs", "2a", 0, 0, 0], ["Cs", "4g", 0, 0.3317, 0], ["Ac", "4h", 0, 0.1665, 0.5], ["Np", "2d", 0, 0.5, 0.5], ["S", "4i", 0.2442, 0, 0.692], ["S", "8j", 0.2236, 0.34, 0.691]], "relaxed_in": "r²SCAN+rVV10", "starting_structure": "a calculated one from the Alexandria database"}, "ground_state": {"method": "r²SCAN+rVV10", "program": "our DFT code", "energy_above_hull_meV_per_atom": 7, "magnetic_order": "antiferromagnetic"}, "notes_on_the_results": {"notes": ["The hole leaves the supercell charged, and the permittivity with which that is corrected for couldn't be calculated. So the energies and their parts from the screening are too low, by up to about 1.5 eV in a supercell of the usual size, and aren't counted as this crystal's values. The range over the sites needs no such correction.", "Only the shift is given, since we have no measured line of the reference to set a scale.", "These are the figures that aren't counted. Ac: 0.33 eV lower than in actinium: −0.97 from the level's depth in the ground state, and +0.64 from the screening of the hole.", "The spins were started in the crystal's antiferromagnetic order. The reference, actinium, is calculated with no moments allowed, so any shift includes what the moments themselves do.", "The remaining notes are on the crystal's structure and ground state.", "The spins lie 7.6 Å or more apart and hardly couple, so they would be paramagnetic at all but the lowest temperatures."]}, "run_times": {"this_property": ["Our DFT code, PBEsol+U DFPT permittivity and Born charges with their ground state, with its SCF unconverged (24 atoms, 32 k-points, spin-polarised): 2.2 min on 32 vCPUs (Intel Xeon).", "Our DFT code, PBEsol+U DFPT permittivity and Born charges with their ground state, with its SCF unconverged (24 atoms, 32 k-points, spin-polarised): 6.5 min on 16 vCPUs (Intel Xeon).", "Its runs, timed or not, include those on its reference."]}}